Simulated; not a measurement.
{"formula": "CmSb3S6", "space_group": "P2_1/m", "property": "relaxed structure and formation energy", "method": {"name": "r²SCAN+rVV10", "program": "dft", "known_error": "On compounds of Pa to Cm in our tests, with or without rVV10, it missed over 50 measured formation enthalpies by 0.07 to 0.08 eV per atom and 147 volumes by 2.2% on average."}, "notes": ["DFT took every step of the relaxation. No distortion of lower symmetry was looked for, except any that an order of spins or orbitals brings, so the crystal may be unstable against one.", "The values with spin–orbit coupling rest on a further run, with no atom moved and the spins started along c. All the others leave it out. With Pa to Cm we haven't tested the coupling's effect on the formation energy against measurement, and it can differ much between functionals and between programs.", "The hull is built from a list of measured and predicted phases of these elements, in the same method. Most of those were relaxed by a learned potential and then loosely by DFT, which in a few left the potential's cell as it was.", "In our tests the cohesive energies of Th to Cm missed by up to 1 eV per atom.", "The density takes Cm's mass number as 247.", "A label such as Sb1 counts that element's sites, in the structure's order.", "Our list of phases has no other structure of this formula, so none was compared.", "Nearly all the compounds of Cm from which the hull is built are copies of like elements' compounds, so a missing competing phase is likelier than usual.", "Curium has no stable isotope, so this crystal is radioactive.", "Without spin–orbit coupling, a narrow gap in r²SCAN+rVV10 of a compound of Sb, Te, Hg or Tl can be too wide as well as too narrow.", "r²SCAN+rVV10 can choose the wrong magnetic order, or give one to a crystal that really has none."], "structure": {"cell": {"a": 11.282, "b": 3.842, "c": 11.576, "beta": 99.22}, "sites": [["Cm", "2e", 0.1846, 0.25, 0.0242], ["Sb", "2e", 0.3364, 0.25, 0.4117], ["Sb", "2e", 0.58, 0.25, 0.1647], ["Sb", "2e", 0.9773, 0.25, 0.7022], ["S", "2e", 0.1194, 0.25, 0.4438], ["S", "2e", 0.2722, 0.25, 0.7916], ["S", "2e", 0.6236, 0.25, 0.4452], ["S", "2e", 0.6212, 0.25, 0.9627], ["S", "2e", 0.7911, 0.25, 0.7861], ["S", "2e", 0.9585, 0.25, 0.114]], "relaxed_in": "r²SCAN+rVV10", "before_relaxation": {"source": "a guess, made by putting other elements into another crystal's structure, with its cell estimated from like compounds, by learned potentials and a fit to DFT's volumes", "space_group": "P2_1/m", "cell": {"a": 11.599, "b": 3.875, "c": 11.832, "beta": 102.19}, "sites": [["Cm", "2e", 0.1863, 0.25, 0.0298], ["Sb", "2e", 0.3358, 0.25, 0.4208], ["Sb", "2e", 0.5939, 0.25, 0.1551], ["Sb", "2e", 0.9698, 0.25, 0.7112], ["S", "2e", 0.1207, 0.25, 0.4401], ["S", "2e", 0.2576, 0.25, 0.8009], ["S", "2e", 0.615, 0.25, 0.4355], ["S", "2e", 0.6199, 0.25, 0.9527], ["S", "2e", 0.7838, 0.25, 0.7835], ["S", "2e", 0.9636, 0.25, 0.1078]]}}, "values": {"formation_energy_eV_per_atom": -0.809, "energy_above_hull_meV_per_atom": 3, "cohesive_energy_eV_per_atom": 3.91, "band_gap_eV": 1.08, "gap_is_direct": false, "least_direct_gap_eV": 1.09, "density_g_per_cm3": 5.4, "volume_Å3_per_atom": 24.76, "magnetic_order": "antiferromagnetic", "kind_of_order_is_decided_in_this_method": true, "net_moment_μB_per_formula_unit": 0.0, "formation_energy_with_spin_orbit_eV_per_atom": -0.795, "band_gap_with_spin_orbit_eV": 1.04, "dimensions_of_bonding": 1, "is_polar": false, "nearest_neighbours_Å": {"Sb–S": 2.45, "Cm–S": 2.83}, "neighbours": {"Cm": "8 S (2 at 2.83, 5 at 2.90 and 1 at 3.01 Å)", "Sb1 and Sb2": "6 S (3 at 2.46 to 2.54 and 3 at 3.15 to 3.21 Å) [SbS₃ trigonal pyramid]", "Sb3": "6 S (5 at 2.45 to 2.87 and 1 at 3.32 Å) [1 more S at 3.61 Å]", "S1": "3 Sb (1 at 2.54 and 2 at 2.67 Å)", "S2": "3 Sb (2 at 2.54 and 1 at 3.32 Å, the nearest two 98° apart) and 1 Cm at 3.01 Å", "S3": "4 Sb (2 at 2.53, 1 at 3.20 and 1 at 3.21 Å, the nearest two 99° apart)", "S4 and S5": "3 Sb (1 at 2.45 to 2.46 and 2 at 3.15 Å) and 2 Cm at 2.90 Å", "S6": "3 Cm (2 at 2.83 and 1 at 2.90 Å) and 2 Sb at 2.87 Å"}, "shortest_distances_of_other_pairs_Å": {"Cm–Cm": 3.84, "Sb–Sb": 3.84}, "lowest_mixture_of_other_formulas": [{"formula": "Sb2S3", "space_group": "Pnma", "share_of_atoms": 0.75, "formation_energy_eV_per_atom": -0.319, "structure_is_from": "the Materials Project"}, {"formula": "Cm2S3", "space_group": "Pnma", "share_of_atoms": 0.25, "formation_energy_eV_per_atom": -2.291, "structure_is_by_analogy": true}], "energy_above_that_mixture_meV_per_atom": 3}, "notes_on_the_results": {"notes": ["Through its 8 S, Cm shares faces with 2 Cm and 1 Sb, edges with 2 Cm and 6 Sb, and corners with 6 Sb. Through its 6 S, Sb1 shares edges with 1 Cm and 6 Sb, and corners with 2 Cm and 3 Sb (Sb–S–Sb 84 to 130°). Through its 6 S, Sb2 shares edges with 3 Cm and 4 Sb, and corners with 2 Cm and 5 Sb (Sb–S–Sb 84 to 131°). Through its 6 S, Sb3 shares a face with 1 Cm, edges with 2 Cm and 4 Sb, and corners with 2 Cm and 2 Sb (Sb–S–Sb 131°).", "The strongest bonds, judged by their lengths, form chains, and the shortest contact between those is Sb–S at 3.15 Å.", "The formation energy is relative to antiferromagnetic distorted double hcp Cm, rhombohedral Sb and orthorhombic S₈.", "The band gap is indirect, from a point near k = (0.17, 0, 0.22) to a point near k = (0.22, 0, 0.11). At their nearest, the two edges' k-points lie 0.06 Å⁻¹ apart. The least direct gap lies at a point near k = (0.21, 0, 0.16). Here k is in the reciprocal axes of the conventional cell."]}, "run_times": {"relaxation_and_ground_state": ["r²SCAN+rVV10 single point, 15 runs (spin-polarised): from 22 s (20 atoms, 24 k-points, light settings) to 72 s (40 atoms, 10 k-points, light settings) on 16 vCPUs, summing to 13 min.", "r²SCAN+rVV10 relaxation, 3 runs (20 atoms, spin-polarised): from 2.5 min (90 k-points, 2 steps) to 3.0 min (20 k-points, 16 steps) on 16 vCPUs, summing to 8.2 min.", "r²SCAN+rVV10 single point with band energies, 5 runs (20 atoms, spin-polarised): from 63 s (16 k-points, bands at 14 k-points) to 4.8 min (90 k-points, bands at 22 k-points) on 16 vCPUs, summing to 15 min.", "r²SCAN+rVV10+SOC single point with band energies (20 atoms, 16 k-points, bands at 14 k-points): 5.6 min on 16 vCPUs (Intel Xeon).", "Together these used 11 vCPU-hours."]}}